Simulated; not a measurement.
{"formula": "NaErO2", "space_group": "C2/c", "property": "lattice thermal conductivity", "of": {"temperature_K": 600}, "method": {"name": "the phonons' Boltzmann equation with three-phonon, four-phonon and isotope scattering, and wave-like tunnelling between branches, on forces from r²SCAN", "program": "Our DFT code, phono3py 4.13 and FourPhonon 1.3, with our own scripts for the force constants", "known_error": "In our test of r²SCAN near 300 K on 7 crystals with such strongly damped phonons, it was typically a factor of 1.4 from the measured value, and mostly too low."}, "notes": ["The conductivity is a mean over directions, for the perfect lattice as it is at 0 K, whether or not that survives to this temperature.", "The force constants were fitted to the forces in 86 randomly displaced supercells, with Born charges found by perturbation theory in our DFT code with r²SCAN.", "The strongest bonds set the cubic forces' share, which says little of a loosely held atom.", "The carriers' medians are weighted by the heat that each mode carries, and that of the free path needn't be the product of the other two. These medians follow whichever modes still carry the heat, so more scattering can raise them.", "Branches are counted from the lowest at each wavevector.", "The phonons' mesh has 378 wavevectors, and a listed mode's share of the heat is that of all its equivalent wavevectors together. The modes nearest Γ also stand for the longer waves that the mesh misses, so their shares, and those of the lowest frequencies, depend on the mesh. The four-phonon rates are sampled at random, so the lifetime and share of a mode that is scattered mostly that way can be far off.", "Tunnelling between branches is in the conductivity, and is left out of the shares of the heat and of the medians.", "The 4f levels of Er, which scatter phonons and hold heat in a real crystal, are left out.", "An element's sites are numbered in the order in which the structure lists them.", "Wavevectors q are in the reciprocal axes of the conventional cell.", "Our tests of these vibrations against measurement had no crystal with a partly filled 4f shell in the core.", "The remaining notes are on the crystal's structure and ground state.", "Er is calculated as trivalent, with its 4f electrons held in the core, so their moment and levels are left out. Its PAW file is pslibrary's, regenerated with an added f projector that was set by agreement with VASP.", "The gap in r²SCAN is usually too narrow, but the 4f levels that are left out, above all Pr's and Tb's, can really lie inside a wide gap, and make the real one narrower still."], "caution": "Some of these results are doubtful; see the notes after them.", "values": {"conductivity_W_per_m_K": 2.7, "conductivity_by_axis_W_per_m_K": {"a": 2.6, "b": 2.6, "c": 3.2}, "principal_conductivities_W_per_m_K": [2.2, 2.6, 3.2], "isotopically_pure_conductivity_W_per_m_K": 2.7, "conductivity_in_100_nm_grains_W_per_m_K": 2.1, "conductivity_by_axis_within_one_100_nm_grain_W_per_m_K": {"a": 2.0, "b": 2.1, "c": 2.5}, "frequency_below_which_heat_is_carried_in_100_nm_grains_cm-1": {"50%": 66, "90%": 249}, "percent_of_heat_by_the_lowest_three_branches_in_100_nm_grains": 72, "lattice_thermal_diffusivity_mm2_per_s": 0.89, "isochoric_heat_capacity_MJ_per_m3_K": 3.01, "heat_carriers": {"median_free_path_nm": 20, "median_speed_km_per_s": 3.0, "median_lifetime_ps": 6.7, "percent_of_heat_capacity_that_carries_half_the_heat": 0.5}, "frequency_below_which_heat_is_carried_cm-1": {"50%": 56, "90%": 190}, "percent_of_heat_by_frequency_cm-1": {"0 to 50": 39, "50 to 100": 41, "100 to 150": 6, "150 to 200": 4, "200 to 250": 2, "250 to 300": 2, "300 to 350": 2, "over 350": 4}, "percent_of_heat_by_branch": {"1": 21, "2": 33, "3": 24, "4": 1, "5": 2, "6": 1, "7 to 48": 17}, "modes_that_carry_the_most_heat": [{"branch": 2, "at": "q = (0, 0, 1/9)", "equivalent_wavevectors": 2, "frequency_cm-1": 24, "speed_km_per_s": 3.1, "lifetime_ps": 72, "percent_of_heat": 5.6}, {"branch": 3, "at": "q = (1/7, 0, −1/9)", "equivalent_wavevectors": 2, "frequency_cm-1": 44, "speed_km_per_s": 5.5, "lifetime_ps": 19, "percent_of_heat": 4.6}, {"branch": 2, "at": "q = (1/7, 1/3, −1/9)", "equivalent_wavevectors": 4, "frequency_cm-1": 38, "speed_km_per_s": 3.1, "lifetime_ps": 27, "percent_of_heat": 4.0}, {"branch": 3, "at": "q = (0, 1/3, 0)", "equivalent_wavevectors": 2, "frequency_cm-1": 50, "speed_km_per_s": 5.7, "lifetime_ps": 12, "percent_of_heat": 3.7}, {"branch": 2, "at": "q = (1/7, 1/3, 0)", "equivalent_wavevectors": 4, "frequency_cm-1": 38, "speed_km_per_s": 3.0, "lifetime_ps": 26, "percent_of_heat": 3.6}, {"branch": 3, "at": "q = (0, 1/3, 1/9)", "equivalent_wavevectors": 4, "frequency_cm-1": 61, "speed_km_per_s": 5.2, "lifetime_ps": 6.8, "percent_of_heat": 2.9}, {"branch": 3, "at": "q = (1/7, 0, 0)", "equivalent_wavevectors": 2, "frequency_cm-1": 44, "speed_km_per_s": 5.0, "lifetime_ps": 13, "percent_of_heat": 2.8}, {"branch": 1, "at": "q = (1/7, 0, −1/9)", "equivalent_wavevectors": 2, "frequency_cm-1": 25, "speed_km_per_s": 3.3, "lifetime_ps": 26, "percent_of_heat": 2.3}], "heat_capacity_weighted_anharmonic_linewidth_percent_of_frequency": 5.1, "that_linewidth_without_four_phonon_scattering_percent": 3.4, "cubic_forces_at_classical_thermal_displacements_percent_of_harmonic": 22, "four_phonon_percent_of_heat_carrying_phonons_scattering": 19, "tunnelling_percent_of_conductivity": 19}, "structure": {"cell": {"a": 6.565, "b": 13.037, "c": 5.847, "beta": 122.92}, "sites": [["Na", "4e", 0, 0.0557, 0.25], ["Na", "4e", 0, 0.8198, 0.25], ["Er", "4e", 0, 0.3067, 0.25], ["Er", "4e", 0, 0.5672, 0.25], ["O", "8f", 0.2056, 0.4365, 0.2082], ["O", "8f", 0.2296, 0.3119, 0.7099]], "relaxed_in": "r²SCAN", "starting_structure": "a measured one from the Crystallography Open Database"}, "ground_state": {"method": "r²SCAN", "program": "our DFT code", "energy_above_hull_meV_per_atom": 0, "magnetic_order_without_4f_moments": "none"}, "notes_on_the_results": {"notes": ["The direction of the lowest principal value lies 7° from the normal to b and c.", "The conductivity would be 27% higher without four-phonon scattering, and unchanged in the relaxation-time approximation.", "Our own correction for the longest sound waves, which phono3py's mesh samples poorly, gives 14% of the conductivity.", "The grains' walls are taken to scatter every phonon. The conductivity in grains includes 0.52 W/(m K) of tunnelling, which was calculated again with the walls' scattering added to the modes' widths. The values by axis within one grain include tunnelling.", "Tunnelling isn't calculated again for the mean values without four-phonon scattering and with one isotope of each element, but is held at 0.52 W/(m K).", "By the fitted force constants, the lowest optical mode at Γ is 87 cm⁻¹, with 79% of its kinetic energy on Er (76% on Er2) and 19% on Na (15% on Na1); and the lowest mode of the waves that double the cell, at q = (1/2, 1/2, 0), is 60 cm⁻¹, moving the atoms mostly along c, with 84% of its kinetic energy on Er (49% on Er2 and 35% on Er1) and 10% on O. A mode can be low because its atoms are heavy, so these shares needn't show which atom is held most loosely.", "At 600 K its phonons are strongly damped. Heat then also shifts their frequencies, which is left out, and can change the value by a third or more.", "A separate calculation of its harmonic spectrum, by frozen waves, found no imaginary mode at its own wavevectors."]}, "run_times": {"this_property": ["Drawing of randomly displaced supercells: 2 s on 4 vCPUs (AMD EPYC).", "Our DFT code, r²SCAN single point, 66 runs: from 7 s (80 atoms, 4 k-points) to 22 s (64 atoms, 2×2×2 k-mesh) on 16 vCPUs, summing to 12 min.", "Our DFT code, r²SCAN single point, 24 runs: from 14 s (48 atoms, 4 k-points) to 25 s (48 atoms, 2×2×2 k-mesh) on 4 vCPUs (AMD EPYC), summing to 7.5 min.", "Our DFT code, r²SCAN DFPT permittivity and Born charges with their ground state (16 atoms, 48 k-points, 576-point k-mesh for the field's response in a reduced basis): 3.2 min on 16 vCPUs (AMD EPYC).", "phono3py and FourPhonon, phonon Boltzmann transport with three-phonon scattering and randomly sampled four-phonon processes, after a fit of force constants to given forces (16 atoms, 378 three-phonon q-points): 5.6 min on 16 vCPUs (AMD EPYC).", "Together these used 6.2 vCPU-hours."]}}